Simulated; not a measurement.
{"formula": "La4CoO8", "space_group": "Cmmm", "property": "orbital make-up of the electronic states", "method": {"name": "r²SCAN+U (U = 2.3 eV on Co), with Löwdin's projections of the states", "program": "our DFT code", "known_error": "In our tests on eleven compounds of Cr to Ni, VASP's U, which acts on other orbitals than our DFT code's, gave the d states 1 to 9 points more of the valence edge, in one made the lowest empty state another band's, and moved the d states' centre up by up to 0.4 eV and the anion's p down by up to 0.6 in the five where those were compared, while another choice of orbitals often changes a share by 10 to 60% of itself."}, "notes": ["Our DFT code projects the states on free atoms' orbitals, made orthogonal by Löwdin's method, and our own script averages over energy, so counts and shares are approximate.", "A shell's centre is the mean energy of the middle 80% of its filled states, over all its element's atoms, and its marks are the means around their 10% and 90% points. Its count includes its share of the bonds, so a formally empty shell has one too.", "What a shell has below the lowest energy that is counted, as in the 2s bands of N, O and F, is left out, so its count can be short.", "Energies are from the valence-band top, and states are counted down to −12 eV. A shell may have gaps between its marks, so its centre is a mean and needn't be a level. Weight in a distant band can pull a mark far out, and the centre too.", "The U lowers the filled states of the shell that it acts on and raises the empty ones, so these figures depend on its size.", "The shares of the highest filled and the lowest empty state are means over any states that are degenerate with them. Those within 0.3 eV can differ, since a flatter band nearby can outweigh that state.", "The rest of the states lies in shells that aren't named, such as most elements' outer s, or in no orbital, as between the atoms. Most metals' empty p shells aren't projected on, so their neighbours' counts and shares take in part of that weight.", "The d shell of La is wide enough to take in part of the neighbours' states, so its weight in the filled states can be too high.", "The f shell of La is empty in the free atom, so its count is mixed in from other states, and its weight in the filled states depends much on the projection.", "The remaining notes are on the crystal's structure and ground state.", "In our tests on oxides, the gap in r²SCAN with a U missed measured ones by 0.5 eV on average, and was about as often too wide as too narrow.", "r²SCAN+U can choose the wrong magnetic order, or give one to a crystal that really has none."], "caution": "The crystal's structure or ground state is in some doubt; see the notes after the results.", "values": {"filled_shells": {"La 5d": {"electrons_per_atom": 1.1, "centre_eV": -2.54, "lower_mark_eV": -4.4, "upper_mark_eV": -1.1}, "La 4f": {"electrons_per_atom": 0.2, "centre_eV": -1.71, "lower_mark_eV": -3.7, "upper_mark_eV": -0.6}, "Co 3d": {"electrons_per_atom": 6.9, "centre_eV": -3.67, "lower_mark_eV": -5.6, "upper_mark_eV": -0.9}, "O 2p": {"electrons_per_atom": 4.8, "centre_eV": -2.13, "lower_mark_eV": -4.3, "upper_mark_eV": -0.6}}, "shares_within_0.3_eV_of_the_valence_band_top_percent": {"O 2p": 86, "La 5d": 4, "Co 3d": 3, "La 4f": 2, "the rest": 5}, "shares_within_0.3_eV_of_the_conduction_band_bottom_percent": {"Co 3d": 50, "O 2p": 39, "La 5d": 4, "La 4f": 2, "the rest": 4}, "shares_of_the_highest_filled_state_percent": {"O 2p": 83, "Co 3d": 7, "La 5d": 3, "La 4f": 2, "the rest": 5}, "shares_of_the_lowest_empty_state_percent": {"Co 3d": 48, "O 2p": 39, "La 5d": 7, "La 4f": 1, "the rest": 5}, "other_spins_edge_below_the_valence_band_top_eV": 0.05, "other_spins_edge_above_the_conduction_band_bottom_eV": 0.16, "top_and_bottom_have_opposite_spins": true}, "structure": {"cell": {"a": 5.286, "b": 12.746, "c": 5.322}, "sites": [["La", "4i", 0, 0.3662, 0], ["La", "4j", 0, 0.1344, 0.5], ["Co", "2a", 0, 0, 0], ["O", "4i", 0, 0.1601, 0], ["O", "4j", 0, 0.3123, 0.5], ["O", "8o", 0.247, 0, 0.2375]], "relaxed_in": "r²SCAN+U (U = 2.3 eV on Co)", "starting_structure": "a calculated one from the Materials Project"}, "ground_state": {"method": "r²SCAN+U", "program": "our DFT code", "energy_above_hull_meV_per_atom": 66, "magnetic_order": "ferromagnetic", "kind_of_order_is_decided_in_this_method": false}, "notes_on_the_results": {"notes": ["The remaining notes are on the crystal's structure and ground state.", "The magnetic order is undecided, since the lowest states are too close to rank with confidence.", "The electrons with a U may settle in several states, and this is the lowest that a search found in this cell."]}, "run_times": {"this_property": ["Our DFT code, r²SCAN+U single point with density of states (13 atoms, 5×5×5 k-mesh, 1,584-point k-mesh for the density of states, spin-polarised): 46 s on 16 vCPUs (AMD EPYC)."]}}